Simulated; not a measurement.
{"formula": "CsGeClF2", "space_group": "P2_1/m", "property": "effective masses", "method": {"name": "r²SCAN+rVV10 without spin–orbit coupling or phonons, as the bare bands' conductivity masses, averaged over each edge's carriers at 300 K", "program": "The DFT code and BoltzTraP2 26.3.1", "known_error": "In our tests against HSE06 with spin–orbit coupling, r²SCAN's mean masses were 8% off for the electrons of 12 semiconductors and 13% off for the holes of nine, which were mostly too light."}, "notes": ["A carrier's mass is the harmonic mean over directions.", "The distance to the next band is the least at one k-point, among the states within 0.1 eV of the edge.", "Values are capped at 50 mₑ. A heavier mass is only rough, and the interpolation's noise can make it far too light.", "Coordinates of k are in the reciprocal axes of the conventional cell.", "The remaining notes are on the crystal's structure and ground state.", "The gap of a halide in r²SCAN+rVV10 is typically 25 to 35% too narrow, by our tests."], "values": {"electron_mass_mₑ": 2.0, "electron_masses_by_direction_mₑ": {"along a": 1.2, "along b": 1.4, "normal to the ab plane": "over 50"}, "electron_density_of_states_mass_mₑ": 3.4, "effective_density_of_conduction_states_at_300_K_per_cm3": 1.6e+20, "conduction_bottom_at": "zone-boundary point k = (0.5, 0, −0.5)", "distance_to_the_next_conduction_band_eV": 0.38, "hole_mass_mₑ": 1.1, "hole_masses_by_direction_mₑ": {"along a": 0.41, "along b": 4.3, "normal to the ab plane": "over 50"}, "hole_density_of_states_mass_mₑ": 3.7, "effective_density_of_valence_states_at_300_K_per_cm3": 1.8e+20, "valence_top_at": "zone-boundary point k = (0.5, 0, 0)", "distance_to_the_next_valence_band_eV": 0.12}, "structure": {"cell": {"a": 5.467, "b": 6.236, "c": 7.655, "beta": 106.78}, "sites": [["Cs", "2e", 0.1891, 0.25, 0.331], ["Ge", "2e", 0.3873, 0.25, 0.8763], ["Cl", "2e", 0.815, 0.25, 0.8552], ["F", "4f", 0.2933, 0.0385, 0.7033]], "relaxed_in": "r²SCAN+rVV10", "starting_structure": "a calculated one, made by putting other elements into a structure from the Materials Project or the Crystallography Open Database and relaxing it with the learned potential PET-OMat"}, "ground_state": {"method": "r²SCAN+rVV10", "program": "dft", "energy_above_hull_meV_per_atom": 61, "magnetic_order": "none"}, "notes_on_the_results": {"notes": ["Electrons, whose edge lies at the zone-boundary point k = (0.5, 0, −0.5): 1.23 mₑ along a, 1.42 along b and 170 normal to the ab plane, with a harmonic mean of 1.97. Their density-of-states mass, with all bands and valleys, is 3.39 mₑ. At the edge's own wavevector, the next band lies 0.51 eV higher. Among the states within 0.1 eV of the edge, that vertical distance falls to about 0.38 eV.", "The valence band comes within 0.02 eV of its top at the zone-boundary point k = (0.5, 0, −0.5) too.", "Holes, whose edge lies at the zone-boundary point k = (0.5, 0, 0): 0.41 mₑ along a, 4.35 along b and 2700 normal to the ab plane, with a harmonic mean of 1.12. Their band comes within 0.02 eV of that edge at the zone-boundary point k = (0.5, 0, −0.5), where the gap counts as direct. Their density-of-states mass, with all bands and valleys, is 3.75 mₑ. At the edge's own wavevector, the next band lies 0.38 eV lower. Among the states within 0.1 eV of the edge, that vertical distance falls to about 0.12 eV."]}, "run_times": {"this_property": ["r²SCAN+rVV10 single point with band energies, 6 runs (10 atoms, 40 k-points): from 8 s (bands at 63 k-points) to 20 s (bands at 320 k-points) on 16 vCPUs (Intel Xeon), summing to 73 s.", "r²SCAN+rVV10 single point with band energies (10 atoms, 40 k-points, bands at 1 k-point): 7 s on 4 vCPUs (AMD EPYC).", "BoltzTraP2, band interpolation and Boltzmann transport (10 atoms, 5 bands, 750 irreducible k-points): 31 s on 4 vCPUs (AMD EPYC).", "Together these used 22 vCPU-minutes."]}}